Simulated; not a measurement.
{"formula": "BaAu2As4", "space_group": "Fddd", "property": "refractive index and optical absorption", "method": {"name": "r²SCAN+rVV10 by independent particles, moved to HSE06's gap, without excitons, local fields, phonons or spin–orbit coupling", "program": "dft", "known_error": "In our tests on 54 crystals with direct gaps over 1.2 eV, it missed the refractive index measured below the gap by 3% on average, while Abbe numbers were about a quarter too high, and absorption near the edge was often only half the measured."}, "notes": ["If p, d or f levels of Au form a band edge, spin–orbit coupling mixes them, which can brighten a weak or forbidden transition, though not one that parity forbids, and can shrink the spread between polarisations."], "caution": "Some of these results are doubtful; see the notes after them.", "values": {"refractive_index_at_long_wavelengths": 3.74, "electronic_permittivity": 14.0, "refractive_index_at_589_nm": 4.86, "refractive_index_at_589_nm_by_polarisation": {"along a": 5.19, "along b": 5.03, "along c": 4.33}, "birefringence_at_long_wavelengths": 0.35, "birefringence_at_589_nm": 0.861, "abbe_number": null, "onset_of_direct_absorption_at_1_per_μm_eV": 1.22, "onset_above_band_gap_eV": 0.6, "onset_of_direct_absorption_at_10_per_μm_eV": 1.79, "direct_absorption_at_589_nm_per_μm": 18, "efficiency_of_an_ideal_solar_cell_0.5_μm_thick_by_direct_absorption_percent": 14.1}, "structure": {"origin_choice": 2, "cell": {"a": 6.752, "b": 9.233, "c": 22.388}, "sites": [["Ba", "8a", 0.125, 0.125, 0.125], ["Au", "16g", 0.125, 0.125, 0.291], ["As", "32h", 0.0563, 0.0023, 0.5519]], "relaxed_in": "r²SCAN+rVV10", "starting_structure": "a calculated one, made by putting other elements into a structure from the Materials Project or the Crystallography Open Database and relaxing it with the learned potential PET-OMat"}, "ground_state": {"method": "r²SCAN+rVV10", "program": "dft", "energy_above_hull_meV_per_atom": 0, "magnetic_order": "none"}, "notes_on_the_results": {"notes": ["Every transition is moved up by 0.26 eV, which makes the least direct gap 0.87 eV, as in HSE06. The band gap in HSE06 is 0.62 eV, and without phonons nothing is absorbed between the two.", "The transition across r²SCAN+rVV10's least direct gap, at Γ, is weak: its Kane energy 2|p|²/m is 0.89 eV, as a mean over polarisations (2.7 along a, 0.00 along b and 0.00 along c). The first transition at that point whose mean Kane energy is 1 eV or more lies 1.53 eV higher.", "Direct absorption that is under 1 per μm, but can still matter in a thick piece, begins at the least direct gap of 0.87 eV.", "Some polarisation reaches 1 per μm at 0.89 eV, and at 1.42 eV all of them do, a spread of 0.53 eV. By axis, it is first reached at 0.89 eV along a, 1.42 eV along b and 1.39 eV along c. In between, the strongest absorption falls back to 1.5 per μm, at 1.17 eV.", "Up to 8 eV, the mean ε₂, smoothed, has peaks of 19 at 2.7 eV and 19 at 3.4 eV.", "Light of 589 nm lies above the direct gap, so the index there is the real part of a complex one, which we haven't tested and which can change fast with the wavelength. The mean index rises by 0.0724 from 656 to 486 nm, for an Abbe number of 53.5, which doesn't count, since the crystal absorbs at or near those wavelengths.", "Sunlight (AM1.5G) offers 61.4 mA/cm² above the band gap of 0.62 eV, of which a film 500 nm thick on a mirror, with no reflection at its front, absorbs 44.3 by direct transitions. With only the radiative loss of a perfect absorber with that gap, a film's efficiency would be 14.1%.", "Spin–orbit coupling, which is left out, widens the band gap by 0.07 eV, but hardly changes the least direct one.", "The onsets share the error of HSE06's gap. In our tests on 27 semiconductors to which it gave under 1 eV, HSE06 missed the measured gap by 0.2 eV on average.", "The remaining notes are on the crystal's structure and ground state.", "In r²SCAN+rVV10, a gap as narrow as this crystal's is often half the real one, or less."]}, "run_times": {"this_property": ["HSE06 single point with band energies (14 atoms, 48 k-points, bands at 4 k-points): 50 s on 16 vCPUs (AMD EPYC).", "r²SCAN+rVV10 single point with independent-particle optics, 2 runs (14 atoms, 96 k-points): 64 s (1 k-point for the optics, 32 empty bands) and 18 min (74 empty bands) on 4 vCPUs (AMD EPYC).", "Together these used 89 vCPU-minutes."]}}